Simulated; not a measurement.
{"formula": "Zr4O5N2", "space_group": "P1", "property": "refractive index and optical absorption", "method": {"name": "r²SCAN by independent particles, moved to HSE06's gap, without excitons, local fields, phonons or spin–orbit coupling", "program": "dft", "known_error": "In our tests on 54 crystals with direct gaps over 1.2 eV, it missed the refractive index measured below the gap by 3% on average, while Abbe numbers were about a quarter too high, and absorption near the edge was often only half the measured."}, "notes": ["The onsets share the error of HSE06's gap. In our tests on 150 semiconductors to which it gave 1 to 4 eV, HSE06 missed the measured gap by 0.3 eV on average, and was up to about 1 eV too narrow in ionic ones.", "The remaining notes are on the crystal's structure and ground state.", "The gap in r²SCAN is typically 20 to 30% too narrow, by our tests."], "structure": {"cell": {"a": 8.781, "b": 8.805, "c": 8.811, "alpha": 109.35, "beta": 109.51, "gamma": 109.26}, "sites": [["Zr", "1a", 0, 0, 0], ["Zr", "1a", 0.0034, 0.2608, 0.7735], ["Zr", "1a", 0.2106, 0.2032, 0.4728], ["Zr", "1a", 0.2158, 0.4821, 0.2612], ["Zr", "1a", 0.2394, 0.0073, 0.7695], ["Zr", "1a", 0.2589, 0.7171, 0.013], ["Zr", "1a", 0.4569, 0.9554, 0.5013], ["Zr", "1a", 0.4738, 0.1744, 0.2266], ["Zr", "1a", 0.4902, 0.4745, 0.9646], ["Zr", "1a", 0.5096, 0.7127, 0.7313], ["Zr", "1a", 0.7087, 0.4233, 0.7007], ["Zr", "1a", 0.7178, 0.2209, 0.9794], ["Zr", "1a", 0.7286, 0.9477, 0.1983], ["Zr", "1a", 0.7517, 0.709, 0.5199], ["Zr", "1a", 0.9422, 0.4323, 0.476], ["Zr", "1a", 0.973, 0.7229, 0.2742], ["O", "1a", 0.0103, 0.7147, 0.5305], ["O", "1a", 0.1932, 0.7148, 0.227], ["O", "1a", 0.2148, 0.4787, 0.5098], ["O", "1a", 0.2163, 0.9736, 0.5067], ["O", "1a", 0.2334, 0.2445, 0.7408], ["O", "1a", 0.2561, 0.2546, 0.248], ["O", "1a", 0.277, 0.4797, 0.0409], ["O", "1a", 0.434, 0.9268, 0.7343], ["O", "1a", 0.4445, 0.179, 0.4624], ["O", "1a", 0.481, 0.4522, 0.7112], ["O", "1a", 0.5142, 0.9521, 0.2761], ["O", "1a", 0.7191, 0.1865, 0.2196], ["O", "1a", 0.721, 0.7149, 0.2664], ["O", "1a", 0.7349, 0.9749, 0.9636], ["O", "1a", 0.7597, 0.5055, 0.9877], ["O", "1a", 0.7743, 0.7186, 0.7745], ["O", "1a", 0.9422, 0.1786, 0.4828], ["O", "1a", 0.9555, 0.4596, 0.2408], ["O", "1a", 0.9666, 0.9844, 0.7248], ["O", "1a", 0.9919, 0.2427, 0.0052], ["N", "1a", 0.0038, 0.4976, 0.7626], ["N", "1a", 0.2172, 0.9348, 0.9803], ["N", "1a", 0.4711, 0.7158, 0.9587], ["N", "1a", 0.4882, 0.2475, 0.0077], ["N", "1a", 0.4983, 0.7116, 0.4757], ["N", "1a", 0.6956, 0.4426, 0.4579], ["N", "1a", 0.7144, 0.1842, 0.7177], ["N", "1a", 0.9818, 0.9486, 0.2128]], "relaxed_in": "r²SCAN", "starting_structure": "a calculated one from the Alexandria database"}, "values": {"refractive_index_at_long_wavelengths": 2.35, "electronic_permittivity": 5.51, "refractive_index_at_589_nm": 2.42, "refractive_index_at_589_nm_by_polarisation": {"at 36° from c": 2.4, "at 43° from b": 2.43, "at 52° from b": 2.43}, "birefringence_at_long_wavelengths": 0.03, "birefringence_at_589_nm": 0.035, "abbe_number": 25, "onset_of_direct_absorption_at_1_per_μm_eV": 4.27, "onset_above_band_gap_eV": 0.5, "onset_of_direct_absorption_at_10_per_μm_eV": 4.54, "direct_absorption_at_589_nm_per_μm": 0, "efficiency_of_an_ideal_solar_cell_0.5_μm_thick_by_direct_absorption_percent": 0.0}, "ground_state": {"method": "r²SCAN", "program": "dft", "energy_above_hull_meV_per_atom": 7, "magnetic_order": "none"}, "notes_on_the_results": {"notes": ["Every transition is moved up by 0.87 eV, which makes the least direct gap 3.97 eV, as in HSE06. The band gap in HSE06 is 3.76 eV, and without phonons nothing is absorbed between the two.", "The transition across r²SCAN's least direct gap, at Γ, is weak: its Kane energy 2|p|²/m is 0.01 eV, as a mean over polarisations. The first transition at that point whose mean Kane energy is 1 eV or more lies 0.65 eV higher.", "The polarisations' onsets lie close together: their spread, from where one reaches 1 per μm to where all do, is 0.04 eV.", "Up to 11 eV, the mean ε₂, smoothed by 0.1 eV, has a peak of 8.7 at 9.6 eV.", "The remaining notes are on the crystal's structure and ground state.", "Another structure of this formula, one from the Materials Project in space group I4cm, lies 6 meV per atom below the crystal."]}, "run_times": {"this_property": ["HSE06 single point with band energies (44 atoms, 3×3×3 k-mesh, bands at 7 k-points): 58 s on 32 vCPUs (AMD EPYC).", "r²SCAN single point with independent-particle optics (44 atoms, 48 k-points, 375 bands, k·p interpolation between the k-points): 2.7 min on 16 vCPUs (AMD EPYC).", "r²SCAN single point with independent-particle optics (44 atoms, 48 k-points, 1 k-point for the optics, 146 empty bands): 90 s on 16 vCPUs (AMD EPYC).", "Together these used 98 vCPU-minutes."]}}